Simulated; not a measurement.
{"step": "CoH(PF3)4* → CoH(PF3)3* + PF3*", "covered_by": "CH3*, 8 in the cell, or 5.1 a nm²", "face": "CoSi(100)", "about": "Part of a network of reactions for the thermal atomic layer deposition of CoSi on itself. The slab was cut from the crystal at rev-vdW-DF2's lattice (a = 4.419 Å), and is 7.5 Å thick, with its lowest 50% of atoms held and Co and Si outermost. In rev-vdW-DF2 it had the lowest surface energy, by only 1 to 3%, of 29 endings of 6 low-index faces that aren't polar, each in its smallest cell, at chemical potentials midway between those of the film's equilibria with its two neighbouring solids. In rev-vdW-DF2's tests of this slab with Cl, CO and an adatom, a finer k-mesh than the energies' moved an energy of adsorption by up to 0.008 eV (0.5%), a wider cell (where the site was the same) by 0.005 eV (0.3%), and more held layers by 0.01 eV (0.7%), where the percentages are of those energies' mean size. The clean slab has no moment in rev-vdW-DF2, but r²SCAN+rVV10 has a magnetic state that is 20 meV an atom lower, which isn't used.", "method": "Plane-wave PAW DFT in our DFT code. rev-vdW-DF2 made the structures and vibrations, from starts that learned potentials proposed, and r²SCAN+rVV10, optB88-vdW and RPBE are single points on those structures. optB88-vdW is close kin to rev-vdW-DF2, so their agreement shows little. RPBE has no dispersion, so it binds large fragments too weakly, to the slab and to each other. A star marks what is adsorbed. Energies are electronic, with no zero-point energy unless they say so. PET-MAD ran with D3 dispersion. The slab is Co64Si64, with its lowest 64 atoms held, in a cell of 1.56 nm² by 27.5 Å, with a dipole correction. Its k-mesh is 2×2 shifted for structures and 2×2 shifted for energies, which are extrapolated from a Gaussian smearing of 0.2 eV. Each energy had a search for lower electronic states. rev-vdW-DF2's also tested for a magnet, and the other methods have spin only where it found one. In a bond or a structure the slab's atoms are marked (s) and the layer's (l), and z is from the slab's highest atom under the layer alone. Atoms count as bonded within 1.22 times the sum of their covalent radii plus 0.1 Å, and hollows of different stacking aren't told apart. Wavenumbers are with the slab held still, so by the reduced mass the stretch of a bond to one of its atoms is too low, by up to about half where that atom is much the lighter. The layer is held still too, so the stretch of a heavy atom's bond to one of its light atoms can be several times too low. The layer's copies are spectators, and whatever the equation names is added to them. Every structure has that same count, which stay whole on the slab but are arranged anew, and its energy is taken against the layer alone, as its own search arranged it, which needn't be the lowest way. What is added can squeeze the spectators into the rest of a small cell, which can cost more than on a wide face at this coverage. Only a metal atom that is added, bare or in a complex, may bond to spectators, and not if one of its ligands is their like. Any other bond to one counts as another species, and so as another step. Whether such a layer would form, or last at a process's temperature, isn't tested here. Each reactant and product is at its lowest found, in a cell of its own with the whole layer. But CoH(PF3)4* was sought by landing the free molecule, so a lower form may lie behind a barrier. A path may pass through such a form, and the values still count from the given one.", "the_layer_alone_in_rev-vdW-DF2": {"copies_by_their_bonds": {"C to 1 Co and 1 Si; H to 1 Co": 8}}, "search": "The learned potential PET-MAD began 18 scans and 40 guesses with the bonds half made, tried tops in 64 further arrangements of the spectators, and refined the lowest. DFT tried 1 of its lowest paths, and a lower one may exist. Moves between sites, of the spectators too, are taken to be faster than the step.", "known_errors": ["Against 15 barriers of small molecules on Ru, Rh, Ir and NiAl, derived from measurements (three are those of functionals that match molecular beams, one of them RPBE), the mean absolute error was 0.41 eV (46% of the mean size) in rev-vdW-DF2, 0.50 (55%) in r²SCAN+rVV10, 0.35 (39%) in optB88-vdW and 0.16 (18%) in RPBE. On average rev-vdW-DF2 put the 7 from the gas 0.56 eV (77%) too low, the 5 splittings on the surface 0.29 eV (31%) too low and the 3 recombinations 0.28 eV (22%) too high. In rev-vdW-DF2, 29 differences between them of over 0.2 eV (0.87 on average) were 58% off, and 86% had the right sign. So rev-vdW-DF2 missed our pass mark (0.2 eV and 25%, with differences under 50% off and 85% right in sign). RPBE met it. Trends between faces are barely tested. No measured case had a halogen, a precursor or a large ligand, or was on Mo or a silicide.", "In all 26 whole reactions that were checked against tabulated enthalpies (of metal halides, carbonyls and RuO₄), all four methods put the way from the gaseous precursor to the film too far uphill, by a mean 1.6 to 1.9 eV a molecule (47% to 57% of the mean size). Their spread doesn't show this error, and how it's shared among the steps is unknown.", "That check is of clean faces. Among spectators only two values were checked, water's binding among O on Ru and CO's barrier to burning among O on Rh (with 0.44 of a layer, against the measured 0.5), and the mean absolute error was 0.18 eV (20% of the mean size) in rev-vdW-DF2, 0.33 (37%) in r²SCAN+rVV10, 0.18 (21%) in optB88-vdW and 0.27 (30%) in RPBE. These are too few for a pass.", "A lower arrangement may exist. A fragment that is no step's reactant has seldom had such a start.", "Of 161 random states and tops on covered faces, a search twice as long from another seed found one lower by over 0.1 eV for 29 (18%), by 1.12 eV at most, and only a higher one for 25. It found one for 1 of the 2 that had none.", "In 14 random cases with no spin in the narrower cells, VASP's r²SCAN+rVV10 gave the saddles' heights over their two ends within 0.008 eV of this program's on average (1.0% of their mean size), and 0.04 eV at worst."], "outcome": "On the lowest proposed path DFT couldn't converge this step's saddle, so the barrier is only an estimate, which may be too high or too low. The top is no stationary point: DFT relaxed it with its reacting coordinates held where PET-MAD's path was highest, and with springs on any other bond within the adsorbate that was about to part. ", "in_rev-vdW-DF2": {"apart": {"CoH(PF3)4*": "it lies clear of the slab"}, "at_the_top": {"bonds_to_the_slab_Å": {"P3–Si(s)": [2.54], "F5–Co(s)": [2.09], "H18–Co(s)": [1.62]}, "own_bonds_Å": {"F2–P3": 1.59, "P3–F4": 1.59, "P3–F5": 1.76, "Co1–P7": 2.08, "F6–P7": 1.59, "P7–F8": 1.58, "P7–F9": 1.59, "Co1–P11": 2.06, "F10–P11": 1.6, "P11–F12": 1.59, "P11–F13": 1.59, "Co1–P15": 2.04, "F14–P15": 1.64, "P15–F16": 1.6, "P15–F17": 1.59, "Co1–H18": 1.65}, "bader_charge_e": -1.02, "bader_charges_e": {"Co1": 0.06, "F2": -0.78, "P3": 1.99, "F4": -0.81, "F5": -0.76, "F6": -0.8, "P7": 2.31, "F8": -0.79, "F9": -0.79, "F10": -0.82, "P11": 2.25, "F12": -0.79, "F13": -0.81, "F14": -0.81, "P15": 2.19, "F16": -0.8, "F17": -0.79}, "work_function_eV": {"the_layer_alone": 3.96, "with_it": 5.33}, "wavenumbers_cm-1": "68i 35 36 43 53 58 60 67 81 87 96 99 107 120 138 157 177 183 186 192 198 212 220 236 294 313 328 335 339 345 350 355 369 373 383 406 455 489 493 497 515 632 747 755 762 768 779 786 797 806 818 845 1101 1523", "to_the_nearest_spectators_Å": ["F4–H(l) 2.10", "F16–H(l) 2.21", "F13–H(l) 2.23"], "structure_Å": "Co1 0.00 0.00 2.76; F2 -2.33 2.32 3.80; P3 -1.66 2.25 2.35; F4 -0.42 3.22 2.57; F5 -2.63 3.66 1.91; F6 1.72 2.44 3.99; P7 0.79 1.18 4.28; F8 -0.13 1.87 5.37; F9 1.78 0.49 5.32; F10 0.93 -3.10 2.62; P11 1.12 -1.65 3.27; F12 0.95 -2.16 4.76; F13 2.72 -1.64 3.30; F14 -2.38 -2.09 2.16; P15 -1.79 -0.91 3.13; F16 -3.20 -0.17 3.29; F17 -1.94 -1.79 4.45; H18 0.53 0.97 1.54; Si(s) -1.72 1.60 -0.10; Co(s) -2.71 3.74 -0.17; Co(s) 0.42 0.58 -0.03; H(l) -0.02 5.23 2.11; H(l) -4.97 -1.29 2.60; H(l) 3.53 -2.87 1.62"}}, "notes": ["The clean face's top is no saddle.", "In RPBE the reactant lies above the free molecule at this structure, so barriers and rates from that state mean little there."], "doubts": ["Some of these results are doubtful; see the notes after them."], "notes_on_the_results": {"doubts": ["On PET-MAD 11 of 56 starts of CoH(PF3)4* broke up, so it may split where it reaches the slab, as most of those starts put it in a ready hole in the layer. Its state is only the lowest that stayed whole."]}, "run_times": ["a search for a fragment's layers with the learned potential PET-MAD (224 atoms): 8,632 s on 16 vCPUs (AMD EPYC).", "anneals by molecular dynamics, and relaxations with a learned potential, and not DFT (160 atoms): 104 s on one shared H100.", "relaxations with a learned potential, and not DFT (160 atoms): 1 s on one shared H100.", "rev-vdW-DF2 relaxation of a slab in our DFT code, 4 runs (160 atoms): 235 to 593 s each on 16 vCPUs (Intel Xeon).", "rev-vdW-DF2 single point on a slab in our DFT code, with a search for lower electronic states, 4 runs (160 to 178 atoms): 142 to 5,183 s each on 16 vCPUs (AMD EPYC, Intel Xeon).", "a search for a fragment's poses with the learned potential PET-MAD (146 atoms): 1,573 s on 16 vCPUs (AMD EPYC).", "a search for a step's saddles with the learned potential PET-MAD, 2 runs (146 to 178 atoms): 3,030 to 3,734 s each on 16 vCPUs (AMD EPYC).", "a search for a fragment's poses among spectators with the learned potential PET-MAD (178 atoms): 881 s on 16 vCPUs (AMD EPYC).", "rev-vdW-DF2 search for a saddle and its ends in our DFT code, with the learned potential PET-MAD choosing the steps (178 atoms): 7,043 s on 16 vCPUs (Intel Xeon).", "r²SCAN+rVV10 single point on a slab in our DFT code, with a search for lower electronic states, 2 runs (160 to 178 atoms): 416 to 788 s each on 16 vCPUs (Intel Xeon).", "optB88-vdW single point on a slab in our DFT code, with a search for lower electronic states, 2 runs (160 to 178 atoms): 58 to 223 s each on 16 vCPUs (AMD EPYC, Intel Xeon).", "RPBE single point on a slab in our DFT code, with a search for lower electronic states, 2 runs (160 to 178 atoms): 51 to 161 s each on 16 vCPUs (AMD EPYC, Intel Xeon).", "rev-vdW-DF2 force constants of an adsorbate by finite differences in our DFT code, 3 runs (178 atoms): 1,190 to 4,212 s each on 16 vCPUs (AMD EPYC, Intel Xeon)."]}